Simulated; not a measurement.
{"title": "A matched pair for the selective deposition of Mo: MoCl₅, with aniline as the inhibitor, on Cu(110) and on SiO₂", "precursor": "MoCl₅ [molybdenum pentachloride]", "inhibitor": "aniline", "series": ["Selective deposition: MoCl₅ [molybdenum pentachloride], after aniline, on two surfaces. The first is each member in turn, and the second is amorphous SiO₂ with 4.1 OH per nm²"], "method": "Plane-wave PAW DFT, on periodic slabs. Learned potentials quenched any glass and proposed the poses and paths, and r²SCAN+rVV10 refined the lowest, so it gives the structures, bond lengths and charges. The other functionals' energies are single points on those structures, with hybrids only where the slab has a gap. A lower pose or path may exist, and only a few sorts of first reaction were searched. On a layer those were up to three sorts at what is left of the surface, and one attack on the inhibitor.", "known_errors": "Such calculations failed our test of whether they predict a measured selectivity. A kinetic rule, which we fixed beforehand, turned their energies into a call of growth on one surface, on the other, or with no selectivity. It was right for 22 of 50 published cases (44%), where always saying “no selectivity” is right for 25. Of the 25 selective cases it got 6 and had 3 backwards, and it called 9 of the other 25 selective. Where all the functionals agreed it was right for 19 of 38. On 24 further cases it got 11, as does that same guess. This tests the slabs, the energies and that rule together, and says nothing of any one energy's accuracy. The simpler comparisons of rates that are given here weren't tested themselves, and neither they nor the methods' agreement should be read as a forecast of whether or where a film grows. Each surface is one small, ideal patch, which is taken to stay as it is. A rate is that of the most reactive site that was found, however scarce, so a face with few such sites can seem as reactive as one with many. Steps, grain boundaries, dirt, later reactions, the precursor's decomposition in the gas and the growth of nuclei are left out, so a ratio of first steps' rates isn't a film's selectivity. This method's transition states missed our check against measurements: r²SCAN+rVV10 put 18 of 19, mostly of small molecules on silicon and metals, lower against the gas than experiments do, and was off by 0.38 eV on average (76% of their mean size, or 3.7 decades in a rate at 250 °C), and rev-vdW-DF2 by 0.30 eV (59%). A second check judged r²SCAN+rVV10's mean errors by pass marks that we fixed beforehand. Its measurements are mostly of small molecules, and its desorptions mostly of weakly bound ones, near 200 K. The 55 free-energy barriers to desorption from metals were 22% off, mostly too high, which passes, but is no better than guessing one value for all (rev-vdW-DF2 was 30% off, mostly too low, and misses). Without Au and Ag r²SCAN+rVV10's error is 32%, which would miss. The 31 on bare oxides and graphite were 18% off, which passes (rev-vdW-DF2 was 29% off, and misses). The 20 prefactors of desorption were 1.5 decades off, mostly too high, which only just passes, but is no better than guessing one value for all. The 16 free-energy barriers to a first reaction on metals were 26% off, mostly too low, which misses (rev-vdW-DF2 was 26% off, mostly too low, and misses). The 14 free-energy barriers to a layer's decomposition on metals were 51% off, mostly too high, which misses, and is no better than guessing one value for all (rev-vdW-DF2 was 50% off, and misses). The worst was four times too high, in a perfect layer that left its fragments no free site, and 3 more layers gave no value. The 10 chances that a precursor reacts at a collision were 4.2 decades off, too high in 8, which misses, and is no better than guessing one value for all (rev-vdW-DF2 was 4.0 decades off, too high in 8, and misses). About half of those references are our estimates from the dose that saturates a face, whereas the calculation is for its best site. The 12 chances that H₂ or CH₄ reacts at a collision with a metal were 1.6 decades off, too high in 12, which passes (rev-vdW-DF2 was 1.0 decades off, too high in 10, and passes). The 43 full layers' densities were 27% off, which misses. On metals the outcome was right for 42 of 43 molecules that react on heating, and 18 of 27 that leave whole, which misses. Another 5 of its slowest cases hadn't ended. No rate was checked for a precursor of Mo, Ru or Hf, on a native oxide, or for any precursor on a layer. The SiO₂ slab isn't in its lowest form. The values here count from the slab as it was prepared, unless they say otherwise.", "definitions": "Energies are electronic ones, in eV, with no zero-point term. A binding energy, a top and a reaction energy count from the surface and the molecule apart, and are negative where they lie lower. A reaction's top is its highest saddle, or what stands in for one, and its products may lie higher still. Its barrier is that top above the whole molecule's bound state, as it's given. No barrier was searched between that state and the gas or a path's start, so the desorption barrier is taken as the binding's size. A reaction's values are those of the site where its path was followed, and its product may lie lower at another. A table of the fastest reaction's rates takes each method's own fastest at each temperature. But on a layer each reaction's way in from the gas was followed too, and gives the top where it's the harder step. A star marks what is bound to the surface, and ·H a molecule or ligand that has taken up a hydrogen.", "rates": {"about": "Rates are by transition-state theory, from each named method's energies on r²SCAN+rVV10's structures, with a value for each temperature. The spread is the range of the methods' logarithms. rev-vdW-DF2 and optB88-vdW are close kin, so their agreement shows little. Gases are ideal, with their translation, rigid rotation, symmetry number and spin. Calculated vibrations are r²SCAN+rVV10's harmonic ones, of the whole molecule and of the surface's light atoms that it engages. A small imaginary one counts as real, and any under 50 cm⁻¹ is raised to that. Vibrations from the clean face are r²SCAN+rVV10's harmonic ones for the same sort of state without the inhibitor, so they leave out any entropy that crowding takes. Estimated vibrations come from a rule of ours, which turns a gas's rigid motions into soft vibrations and is fitted to calculated ones, so their prefactors are only typical ones. On 919 calculated states, most of them outside that fit, it misses the free energy's thermal part by 12% on average (about 13-fold in a rate at 280 °C), and by far more with bulky ligands, so it's shifted to match a like calculated state where there is one. Every site is taken to cover 0.2 nm², to match the calculated one, to ignore its neighbours and to trap each molecule that strikes it while it's empty. Desorption follows from that by detailed balance. “At once” marks a constant over kT/h, about 10¹³ s⁻¹, where this theory fails and no spread is given. A reaction's rate is how fast an unreacted site is converted for good, if that were its only reaction. A product can fall back until its by-product leaves, or until a further step uses it up, which is assumed to take a second. Only the time that a site spends unreacted is counted, so a rate can exceed that step's. An H atom that splits off an arriving molecule on a metal is assumed not to return. The rate includes the wait for a molecule, so it can't exceed the collisions, and methods that all reach that limit may still differ on the barrier. Tunnelling, other conformers and a weakly bound molecule's free gliding are left out, so the spread isn't the whole error. These are single steps on an ideal face, and not rates of growth.", "celsius": [250, 400, 550], "pressures_Pa": {"precursor": 10, "inhibitor": 100}}, "surfaces": {"Cu(110)": {"is": "bare Cu(110)", "work_function_eV": {"r²SCAN+rVV10": 4.54}}, "SiO₂": {"is": "amorphous SiO₂ with 4.1 OH per nm²", "note": "This is one patch of 1.5 nm² of one glass, whose sites differ from each other and from other patches'. It has strained small rings, and hollows about 5 Å deep.", "slab's_band_edges_from_the_vacuum_eV": {"r²SCAN+rVV10": {"highest_filled": -8.15, "lowest_empty": -1.93}, "HSE06-D3(BJ)": {"highest_filled": -9.09, "lowest_empty": -1.75}}}}, "precursor_on_the_clean_surfaces": {"Cu(110)": {"cell": "1.08 nm², 72 atoms before the gas, 4×4 k-points and 510 eV", "whole_molecule": {"held_by": "6 bonds between its Cl and the face's Cu and 2 bonds between its Mo and the face's Cu", "shortest_distances_Å": {"its Cl to the face's Cu": 2.21, "its Mo to the face's Cu": 2.85}, "its_most_stretched_bond": "Mo–Cl, by 14%", "bader_charge_of_the_bound_molecule_e": -1.19, "binding_energy_eV": {"r²SCAN+rVV10": -5.22, "rev-vdW-DF2": -3.84, "optB88-vdW": -3.86, "spread": "1.38 eV (26%)"}, "vibrations": "calculated", "desorption": {"log10_prefactor_per_second_at_400_C": 17.8, "log10_rate_constant_per_second": {"r²SCAN+rVV10": [-31.2, -20.2, -13.3], "rev-vdW-DF2": [-17.9, -9.9, -4.9], "optB88-vdW": [-18.1, -10.1, -5.0], "spread": [13.3, 10.3, 8.4]}}}, "fastest_reaction_by_r²SCAN+rVV10_at_400_C": {"equation": "MoCl₅ → MoCl₄* + Cl*", "doubts": ["Some of these results are doubtful; see the notes after them."], "sort": "scission of its Mo–Cl bond", "lengths_at_its_top_Å": {"Mo–Cl, parting": 4.07}, "bader_charge_of_the_gas's_atoms_at_its_end_e": -1.59, "reaction_energy_eV": {"r²SCAN+rVV10": -5.97, "rev-vdW-DF2": -4.45, "optB88-vdW": -4.43, "spread": "1.54 eV (26%)"}, "vibrations": "calculated", "log10_prefactor_per_second_at_400_C": 12.7, "notes_on_the_results": {"doubts": ["Its saddle is very loose, or another motion's.", "Its reaction energy is that of a lower form of the product, to which no way was calculated."]}}}, "SiO₂": {"cell": "1.45 nm², 101 atoms before the gas, 1×1 k-points and 540 eV", "whole_molecule": {"held_by": "1 bond between its Mo and the face's O and 1 hydrogen bond between its Cl and the face's H", "shortest_distances_Å": {"its Mo to the face's O": 2.28, "its Cl to the face's H": 2.11}, "bader_charge_of_the_bound_molecule_e": -0.04, "binding_energy_eV": {"r²SCAN+rVV10": -1.08, "rev-vdW-DF2": -0.9, "optB88-vdW": -1.18, "HSE06-D3(BJ)": -1.15, "spread": "0.28 eV (26%)"}, "vibrations": "calculated", "desorption": {"log10_prefactor_per_second_at_400_C": 17.6, "log10_rate_constant_per_second": {"r²SCAN+rVV10": [8.3, 10.4, 11.7], "rev-vdW-DF2": [10.0, 11.7, 12.8], "optB88-vdW": [7.4, 9.7, 11.1], "HSE06-D3(BJ)": [7.6, 9.9, 11.3], "spread": [2.6, 2.0, 1.7]}}}, "fastest_reaction_by_r²SCAN+rVV10_at_400_C": {"equation": "O–H* + MoCl₅ → O–MoCl₄* + HCl", "doubts": ["Some of these results are doubtful; see the notes after them."], "sort": "exchange of its Cl with the face's O–H", "lengths_at_its_top_Å": {"O–H, parting": 1.83, "H–Cl, forming": 1.31, "Mo–O, forming": 1.96}, "reaction_energy_with_the_by_product_in_the_gas_eV": {"r²SCAN+rVV10": -0.2, "rev-vdW-DF2": -0.15, "optB88-vdW": -0.4, "HSE06-D3(BJ)": -0.35, "spread": "0.25 eV (125%)"}, "the_same_with_the_product_settled_to_a_lower_form_which_the_rates_do_not_use_eV": {"r²SCAN+rVV10": -0.67, "rev-vdW-DF2": -0.5, "optB88-vdW": -0.65, "HSE06-D3(BJ)": -0.72, "spread": "0.22 eV (33%)"}, "desorption_barrier_of_the_by_product_eV": {"r²SCAN+rVV10": 0.34, "rev-vdW-DF2": 0.31, "optB88-vdW": 0.4, "HSE06-D3(BJ)": 0.37, "spread": "0.09 eV (26%)"}, "vibrations": "calculated", "log10_prefactor_per_second_at_400_C": 13.3, "notes_on_the_results": {"doubts": ["Another proposed path, which might be lower, came to nothing in DFT."]}}, "other_reactions": [{"equation": "MoCl₅ → MoCl₄* + Cl*", "no_result": "DFT followed it, but its top, its product or its rate was unsound, so its values are left out. As calculated it wasn't clearly faster than those that are given, though it might be."}]}}, "inhibitor_on_the_clean_surfaces": {"Cu(110)": {"cell": "1.08 nm², 72 atoms before the gas, 4×4 k-points and 510 eV", "whole_molecule": {"held_by": "1 bond between its N and the face's Cu and 4 bonds between its C and the face's Cu", "shortest_distances_Å": {"its N to the face's Cu": 2.13, "its C to the face's Cu": 2.24}, "bader_charge_of_the_bound_molecule_e": -0.05, "binding_energy_eV": {"r²SCAN+rVV10": -1.7, "rev-vdW-DF2": -1.22, "optB88-vdW": -1.23, "spread": "0.48 eV (28%)"}, "vibrations": "calculated", "desorption": {"log10_prefactor_per_second_at_400_C": 17.7, "log10_rate_constant_per_second": {"r²SCAN+rVV10": [2.4, 5.9, 8.0], "rev-vdW-DF2": [7.0, 9.4, 10.9], "optB88-vdW": [6.9, 9.3, 10.8], "spread": [4.6, 3.5, 2.9]}}}, "fastest_reaction_by_r²SCAN+rVV10_at_400_C": {"equation": "aniline → NHPh* + H*, by N–H scission", "doubts": ["Some of these results are doubtful; see the notes after them."], "sort": "scission of its N–H bond", "lengths_at_its_top_Å": {"N–H, parting": 1.49}, "bader_charge_of_the_gas's_atoms_at_its_end_e": -0.89, "reaction_energy_eV": {"r²SCAN+rVV10": -1.65, "rev-vdW-DF2": -0.96, "optB88-vdW": -0.92, "spread": "0.73 eV (44%)"}, "vibrations": "calculated", "log10_prefactor_per_second_at_400_C": 13.4, "notes_on_the_results": {"doubts": ["By r²SCAN+rVV10 at 400 °C its H could return within a second, so its rate holds only if that H is carried off.", "Its reaction energy is that of a lower form of the product, to which no way was calculated."]}}, "other_reactions": [{"equation": "aniline → C₆H₆N* + H*, by C–H scission", "r²SCAN+rVV10": {"reaction_energy_eV": -1.15}}]}, "SiO₂": {"cell": "1.45 nm², 101 atoms before the gas, 1×1 k-points and 540 eV", "whole_molecule": {"held_by": "1 hydrogen bond between its N and the face's H", "shortest_distances_Å": {"its N to the face's H": 1.73}, "bader_charge_of_the_bound_molecule_e": 0.11, "binding_energy_eV": {"r²SCAN+rVV10": -1.13, "rev-vdW-DF2": -1.03, "optB88-vdW": -1.3, "HSE06-D3(BJ)": -1.16, "ωB97M-V": -1.17, "spread": "0.27 eV (24%)"}, "vibrations": "calculated", "desorption": {"log10_prefactor_per_second_at_400_C": 17.1, "log10_rate_constant_per_second": {"r²SCAN+rVV10": [7.5, 9.6, 11.0], "rev-vdW-DF2": [8.5, 10.4, 11.6], "optB88-vdW": [5.8, 8.4, 9.9], "HSE06-D3(BJ)": [7.2, 9.4, 10.8], "ωB97M-V": [7.1, 9.4, 10.8], "spread": [2.7, 2.0, 1.7]}}}, "fastest_reaction_by_r²SCAN+rVV10_at_400_C": {"equation": "OH* + aniline → NHPh* + H₂O", "doubts": ["Some of these results are doubtful; see the notes after them."], "sort": "condensation of its N–H with the face's O–H group", "lengths_at_its_top_Å": {"N–H, parting": 1.34, "O–H, parting": 1.34, "Si–N, forming": 1.85, "H–O, forming": 1.18}, "desorption_barrier_of_the_by_product_eV": {"r²SCAN+rVV10": 0.5, "rev-vdW-DF2": 0.38, "optB88-vdW": 0.46, "HSE06-D3(BJ)": 0.39, "ωB97M-V": 0.47, "spread": "0.12 eV (24%)"}, "vibrations": "calculated", "log10_prefactor_per_second_at_400_C": 11.8, "notes_on_the_results": {"doubts": ["An approximate top stands in for its transition state, so its rate is rough.", "Its top is a saddle that a separate search of ours found, and wasn't converged again here."]}}, "other_reactions": [{"equation": "aniline → NHPh* + H*, by N–H scission, opening one of the face's Si–O bonds", "r²SCAN+rVV10": {"reaction_energy_eV": -0.46}, "notes_on_the_results": {"doubts": ["At 400 °C its product mostly falls back."]}}]}}, "inhibitor_layers": {"Cu(110)": {"form": "a layer of C₆H₆N from aniline, held by N–Cu and C–Cu bonds (aniline → C₆H₆N* + ½ H₂)", "molecules_in_the_cell": 4, "molecules_per_nm2": 3.7, "height_Å": 5.0, "bonds_to_the_face": {"N–Cu": {"for_each_molecule": 2.0, "mean_Å": 1.98}, "C–Cu": {"for_each_molecule": 0.8, "mean_Å": 2.29}}, "share_of_the_face_hidden_from_above": 0.97, "widest_opening_from_above_Å": 0.5, "widest_opening_with_one_missing_Å": 3.6, "energy_of_adding_the_first_eV": {"r²SCAN+rVV10": -1.42, "rev-vdW-DF2": -0.94, "optB88-vdW": -0.98, "spread": "0.48 eV (34%)"}}, "SiO₂": {"form": "a layer of C₆H₆N from aniline, held by N–Si bonds, in place of some of the face's OH (aniline + OH* → C₆H₆N* + H₂O)", "molecules_in_the_cell": 5, "molecules_per_nm2": 3.4, "height_Å": 3.9, "bonds_to_the_face": {"N–Si": {"mean_Å": 1.7}}, "hydrogen_bonds": {"the face's O–H to its N": {"for_each_molecule": 0.2, "mean_Å": 1.78}, "its N–H to the face's O": {"for_each_molecule": 0.2, "mean_Å": 2.17}}, "share_of_the_face_hidden_from_above": 0.81, "widest_opening_from_above_Å": 3.2, "widest_opening_with_one_missing_Å": 4.3, "energy_of_adding_the_first_eV": {"r²SCAN+rVV10": 0.11, "rev-vdW-DF2": 0.12, "optB88-vdW": -0.07, "HSE06-D3(BJ)": -0.05, "ωB97M-V": 0.0, "spread": "0.19 eV (173%)"}, "notes_on_the_results": {"doubts": ["By r²SCAN+rVV10 this form wouldn't be taken up in 100 s at 100 Pa and then stay for a second, between 100 and 300 °C, so the layer may not form.", "At 200 °C, with the inhibitor at 100 Pa and what it gives off at 0.1 Pa, this layer's free energy is about 0.4 eV a cell above that of a layer of 1 molecule, by r²SCAN+rVV10 and a lone molecule's thermal terms. So it would fill only with more of the inhibitor, or less of that gas."]}}}, "precursor_on_a_full_layer": {"Cu(110)": {"cell": "1.08 nm², with 124 atoms in the slab and its layer, 2×2 k-points and a cutoff of 510 eV", "doubts": ["Some of these results are doubtful; see the notes after them."], "not_searched": ["The products of scission of its Mo–Cl bond didn't keep their bonds as DFT relaxed them."], "whole_molecule": {"held_by": "the charge that it has traded with the surface, with no bond or hydrogen bond, going by distances", "shortest_distances_Å": {"its Cl to an inhibitor's H": 2.45}, "height_of_its_Mo_above_the_undisturbed_layer's_highest_heavy_atom_Å": 1.0, "bader_charge_of_the_bound_molecule_e": -0.69, "binding_energy_eV": {"r²SCAN+rVV10": -1.56, "rev-vdW-DF2": -1.17, "optB88-vdW": -1.43, "spread": "0.39 eV (25%)"}, "vibrations": "estimated", "desorption": {"log10_prefactor_per_second_at_400_C": 16.8, "log10_rate_constant_per_second": {"r²SCAN+rVV10": [3.2, 6.3, 8.2], "rev-vdW-DF2": [7.0, 9.2, 10.6], "optB88-vdW": [4.5, 7.3, 9.0], "spread": [3.8, 2.9, 2.4]}}}, "other_reactions": [{"equation": "[C₆H₆N]* + MoCl₅ → Cl* + [C₆H₆N]MoCl₄*, where the inhibitor's group is in square brackets", "doubts": ["Some of these results are doubtful; see the notes after them."], "r²SCAN+rVV10": {"reaction_energy_eV": -1.6}, "notes_on_the_results": {"doubts": ["At 400 °C its product mostly falls back.", "Its saddle wasn't followed down to the reactants and the products."]}}], "notes_on_the_results": {"doubts": ["The whole precursor binds more strongly once it has entered between the inhibitors, which is listed as a reaction.", "The bound precursor is partly or wholly an ion, with no bond to the face or the layer. Such ions repel, so this binding holds only for about one to a cell, and doesn't show that they would fill the sites. No hybrid checked that transfer of charge, which semilocal functionals tend to overstate."]}}, "SiO₂": "It wasn't calculated, since this layer isn't shown to stay at any of these temperatures, by any of the methods."}, "precursor_on_a_layer_with_one_molecule_missing": {"Cu(110)": {"cell": "1.08 nm², with 111 atoms in the slab and its layer, 2×2 k-points and a cutoff of 510 eV", "not_searched": ["No further reaction was searched, since in the learned potential the precursor reacts freely with the face itself."], "whole_molecule": {"held_by": "bonding of its Mo to an inhibitor's N and bonding of its Cl to the face's Cu", "shortest_distances_Å": {"its Cl to the face's Cu": 2.21, "its Mo to an inhibitor's N": 1.98}, "height_of_its_Mo_above_the_undisturbed_layer's_highest_heavy_atom_Å": -1.7, "bader_charge_of_the_bound_molecule_e": -1.09, "binding_energy_eV": {"r²SCAN+rVV10": -3.88, "rev-vdW-DF2": -2.99, "optB88-vdW": -3.29, "spread": "0.89 eV (23%)"}, "vibrations": "estimated", "desorption": {"log10_prefactor_per_second_at_400_C": 18.3, "log10_rate_constant_per_second": {"r²SCAN+rVV10": [-18.3, -10.1, -5.0], "rev-vdW-DF2": [-9.8, -3.5, 0.5], "optB88-vdW": [-12.7, -5.7, -1.4], "spread": [8.5, 6.6, 5.5]}}}, "fastest_reaction_by_r²SCAN+rVV10_at_400_C": {"equation": "MoCl₅ → MoCl₄* + Cl*", "doubts": ["Some of these results are doubtful; see the notes after them."], "sort": "scission of its Mo–Cl bond", "lengths_at_its_top_Å": {"Mo–Cl, parting": 3.07}, "reaction_energy_eV": {"r²SCAN+rVV10": -3.96, "rev-vdW-DF2": -2.87, "optB88-vdW": -3.13, "spread": "1.09 eV (28%)"}, "vibrations": "from the clean face and estimated", "log10_prefactor_per_second_at_400_C": 13.2, "notes_on_the_results": {"doubts": ["By r²SCAN+rVV10 at 400 °C its product mostly falls back, so its rate rests on the assumed further step, and would be higher if that is quicker, as when its parts move apart on the metal or one of them desorbs.", "The search moved inhibitors by up to 1.6 Å across the face, and the energies include that. No barrier to those moves was calculated, so the layer may block more than this shows.", "Other bonds changed too, or an inhibitor was pushed up, and the energies include that."]}}, "other_reactions": [{"equation": "MoCl₅ → its products* (Mo–Cl parted)", "doubts": ["Some of these results are doubtful; see the notes after them."], "r²SCAN+rVV10": {"reaction_energy_eV": -3.77}, "notes_on_the_results": {"doubts": ["No barrier was found.", "At 400 °C its product mostly falls back.", "That nothing hinders its way from the gas is the learned potential's finding alone."]}}]}, "SiO₂": "It wasn't calculated, since this layer isn't shown to stay at any of these temperatures, by any of the methods."}, "comparison": {"about": "These are calculated steps on ideal slabs, and no forecast of whether or where a film grows, even where the methods agree. A rule that we built on such steps called 22 of 50 published cases of selective deposition rightly (44%), where always saying “no selectivity” gets 25. What follows comes from the same states as the rates above. The precursor's uptake is how often an empty site gains it for at least a second. Where the bound molecule stays that long, every collision is assumed to count, less any that a calculated saddle before that state turns back. Otherwise it's the collisions times the chance of its likeliest reaction that leaves its central atom there. It has a range where a product can fall back or carry that atom off, or where the whole molecule, if it ignored its neighbours, would fill most sites but leaves within a second, as the further step that uses that state up takes a second or no time. Where r²SCAN+rVV10 has a by-product leave within that second, its calculated exit is the further step, and gives no range. By our own criterion the inhibitor stays where a lone molecule takes the layer's form within 100 s at 100 Pa, and then can't return to the gas within a second. A form that loses an H to a metal, or an acidic one to a bare metallic nitride's N or a metal's adsorbed O (whose hop to the metal is assumed), stays instead unless it's over 0.2 eV uphill in free energy, with that H adsorbed or gone as H₂ at 0.1 Pa, and always where we lack the H's energy. The layer is then taken to be complete, unless heat removes one of its molecules, or takes one over the top of a scission on a metal (other than a β hydrogen's), within a second, which may only thin it, and the precursor then has no rate. Nor has it where a form that wouldn't last crosses such a top, or loses one of two fragments other than H, sooner than it returns to the gas. Otherwise, where no form stays the surface is taken to be clean, though a few molecules may still break there, and where only another form does, whose layer wasn't calculated, the precursor has no rate. A layer is full by our own cut-off on what a further molecule gains, and a missing molecule's site is as it was before the inhibitor came. Further bonds, cross-links and reactions of a molecule's leftover ligands are left out, and only a few sorts of loss were searched. A form that has given off a by-product is assumed not to return, though on a hydroxylated oxide it might, by taking a neighbouring OH's proton.", "the_inhibitor's_fate": {"Cu(110)": {"note": "These leave out its decomposition, which has no calculated rate.", "r²SCAN+rVV10": ["stays unless it decomposes", "stays unless it decomposes", "stays unless it decomposes"], "rev-vdW-DF2": ["stays unless it decomposes", "stays unless it decomposes", "stays only if its by-product can't return"], "optB88-vdW": ["stays unless it decomposes", "stays unless it decomposes", "stays unless it decomposes"]}, "SiO₂": {"r²SCAN+rVV10": ["reacts too slowly to stay", "reacts too slowly to stay", "reacts too slowly to stay"], "rev-vdW-DF2": ["reacts too slowly to stay", "reacts too slowly to stay", "reacts too slowly to stay"], "optB88-vdW": ["reacts too slowly to stay", "reacts too slowly to stay", "reacts too slowly to stay"], "HSE06-D3(BJ)": ["reacts too slowly to stay", "reacts too slowly to stay", "reacts too slowly to stay"], "ωB97M-V": ["reacts too slowly to stay", "reacts too slowly to stay", "reacts too slowly to stay"]}}, "log10_of_the_precursor's_uptake_on_Cu(110)_over_that_on_SiO₂": {"without the inhibitor": {"r²SCAN+rVV10": [1.0, 1.8, 2.2], "rev-vdW-DF2": [2.0, 2.5, 2.8], "optB88-vdW": [0.0, 0.4, 1.0], "spread": [2.0, 2.1, 1.8]}}, "at_400_C": {"the inhibitor": "By r²SCAN+rVV10, on Cu(110) the inhibitor stays unless it decomposes, and on SiO₂ it reacts too slowly to stay. On Cu(110) the layer's form lasts only if the H that it loses is carried off. On Cu(110) no rate is given for the layer's loss by heat or H₂. On SiO₂ the inhibitor would react in about 10^3.9 s, so a longer dose or a slightly lower barrier would leave some of it. On SiO₂ the inhibitor's own barrier is rough, as its top is no saddle.", "without the inhibitor": "By r²SCAN+rVV10, on Cu(110) the precursor binds by 5.2 eV and stays, and is assumed to be taken up at every collision, which is an upper limit, as any barrier on its way in is left out. On SiO₂ the precursor is taken up by reacting (O–H* + MoCl₅ → O–MoCl₄* + HCl), at about 10^2 s⁻¹. On SiO₂ that reaction may have an easier way than the one that is given, so the rate may be too low. Its calculated uptake is at least tenfold faster on Cu(110) by r²SCAN+rVV10 and rev-vdW-DF2, but within tenfold on the two by optB88-vdW. It's over 1 s⁻¹ on both by all 3 methods."}}, "run_times": {"about": "Measured hours of all the calculations that this pair draws on, most of which other records share. A card is a GPU.", "programs": ["dft", "dft", "PET-MAD-S 1.6.0", "simple-dftd3 1.7"], "r²SCAN+rVV10": {"core_hours": 1290.82}, "rev-vdW-DF2": {"core_hours": 119.83}, "optB88-vdW": {"core_hours": 125.13}, "HSE06-D3(BJ)": {"core_hours": 4.04, "card_hours": 0.14}, "ωB97M-V": {"core_hours": 6.77, "card_hours": 0.16}, "searches, and other runs": {"core_hours": 308.4, "card_hours": 0.19}}}